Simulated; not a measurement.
{"formula": "Ba6Au3Sn", "space_group": "P2_1/m", "property": "electric field gradients and quadrupole couplings", "method": {"name": "r²SCAN", "program": "dft", "known_error": "These runs use's own PAW data, which differ from the ground state's."}, "notes": ["The gradients are for atoms at rest. Vzz is the tensor's principal value of largest size. A coupling is the size of eQVzz/h, for the isotope's tabulated quadrupole moment Q (Stone, IAEA, INDC(NDS)-0833, 2021). A site's number counts its element's sites in the structure's order.", "Spin–orbit coupling is left out, which can move the gradients at and beside Au and Sn. In our tests it moved some heavy elements' by next to nothing, and Bi's in Bi₂Se₃ by over half."], "caution": "Some of these results are doubtful; see the notes after them.", "values": {"sites": {"Ba1": {"Vzz_1e21_V_per_m2": 2.66, "asymmetry": 0.12, "isotope": "137Ba", "quadrupole_coupling_size_MHz": 15.2, "highest_NQR_line_MHz": 7.61}, "Ba2": {"Vzz_1e21_V_per_m2": 1.85, "asymmetry": 0.14, "isotope": "137Ba", "quadrupole_coupling_size_MHz": 10.6, "highest_NQR_line_MHz": 5.29}, "Ba3": {"Vzz_1e21_V_per_m2": 6.32, "asymmetry": 0.15, "isotope": "137Ba", "quadrupole_coupling_size_MHz": 36.0, "highest_NQR_line_MHz": 18.1}, "Ba4": {"Vzz_1e21_V_per_m2": 10.9, "asymmetry": 0.12, "isotope": "137Ba", "quadrupole_coupling_size_MHz": 62.3, "highest_NQR_line_MHz": 31.2}, "Ba5": {"Vzz_1e21_V_per_m2": -5.03, "asymmetry": 0.24, "isotope": "137Ba", "quadrupole_coupling_size_MHz": 28.7, "highest_NQR_line_MHz": 14.5}, "Ba6": {"Vzz_1e21_V_per_m2": 10.5, "asymmetry": 0.03, "isotope": "137Ba", "quadrupole_coupling_size_MHz": 59.9, "highest_NQR_line_MHz": 29.9}, "Au1": {"Vzz_1e21_V_per_m2": -3.46, "asymmetry": 0.78, "Vzz_axis": "along b", "isotope": "197Au", "quadrupole_coupling_size_MHz": 45.7, "highest_NQR_line_MHz": 25.1}, "Au2": {"Vzz_1e21_V_per_m2": -5.76, "asymmetry": 1.0, "isotope": "197Au", "quadrupole_coupling_size_MHz": 76.2, "highest_NQR_line_MHz": 44.0}, "Au3": {"Vzz_1e21_V_per_m2": 7.77, "asymmetry": 0.97, "Vzz_axis": "at 49° to its shortest bond (to Ba)", "isotope": "197Au", "quadrupole_coupling_size_MHz": 103, "highest_NQR_line_MHz": 58.9}, "Sn": {"Vzz_1e21_V_per_m2": 8.37, "asymmetry": 0.91}}}, "structure": {"cell": {"a": 13.335, "b": 4.95, "c": 13.772, "beta": 109.49}, "sites": [["Ba", "2e", 0.0271, 0.25, 0.3901], ["Ba", "2e", 0.1052, 0.25, 0.9423], ["Ba", "2e", 0.385, 0.25, 0.5415], ["Ba", "2e", 0.5781, 0.25, 0.9001], ["Ba", "2e", 0.6951, 0.25, 0.242], ["Ba", "2e", 0.7644, 0.25, 0.7277], ["Au", "2e", 0.06, 0.25, 0.1657], ["Au", "2e", 0.3435, 0.25, 0.9233], ["Au", "2e", 0.8161, 0.25, 0.497], ["Sn", "2e", 0.446, 0.25, 0.2973]], "relaxed_in": "r²SCAN", "starting_structure": "a calculated one from the Alexandria database"}, "ground_state": {"method": "r²SCAN", "program": "dft", "energy_above_hull_meV_per_atom": 65, "magnetic_order": "none"}, "notes_on_the_results": {"notes": ["By Löwdin's projections in the DFT code, Au1's d orbitals hold 9.72 electrons, and dxy + dx²−y² − (dxz + dyz)/2 − dz² is 0.00, with z along the axis of Vzz; Au2's d orbitals hold 9.72 electrons, and dxy + dx²−y² − (dxz + dyz)/2 − dz² is 0.00, with z along the axis of Vzz; Au3's d orbitals hold 9.72 electrons, and dxy + dx²−y² − (dxz + dyz)/2 − dz² is 0.00, with z along the axis of Vzz. These counts move charge from anions to cations, so they compare only between sites with like neighbours, and to about 0.03 electron. A positive imbalance makes Vzz more positive, but uneven p orbitals, which aren't counted, often outweigh it.", "The gradient at Au1, Au2 and Au3 is less sure than the known error says. Those of linear gold(I) were 11 to 38% too small, and those of square-planar gold(III) up to 1.9 mm/s off, most of all where the measured one is near zero.", "At Ba1, Ba2, Ba3, Ba4, Ba5, Ba6 and Sn, a coarser mesh of k-points may change the gradient by up to a quarter, or by 0.04 × 10²¹ V/m² where it is small.", "Where the asymmetry is near 1, Vzz's sign and axis say little."]}, "run_times": {"this_property": ["r²SCAN single point with electric field gradients (20 atoms, 216 k-points): 48 s on 16 vCPUs (Intel Xeon).", "r²SCAN single point with electric field gradients on a coarser k-mesh as a check (20 atoms, 120 k-points): 4.2 min on 4 vCPUs (Intel Xeon).", "r²SCAN single point (20 atoms, 120 k-points): 50 s on 16 vCPUs (AMD EPYC).", "Together these used 43 vCPU-minutes."]}}